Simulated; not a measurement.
{"property": "segregation of a dopant, solute or vacancy to a planar fault", "host": "Al", "host_structure": "fcc", "fault": "coherent twin boundary on (1 1 1)", "guest": "Ta on a site of Al", "series": ["Guests on sites of Al at the coherent twin boundary on (1 1 1) in fcc Al"], "definition": "A segregation energy is that of the cell with the guest at a site, less that with it at the reference, 9.2 Å from the fault's middle. A negative one means that the fault binds the guest.", "method": "r²SCAN in VASP 6.6.1, with plane waves and PAW, in a fixed periodic cell of 192 sites, in which the faults lie 18 Å apart and the guest 9.8 Å from its images. The learned potential PET-MAD, which knows no charge, relaxed 15 starts, with the guest or its neighbours pushed off each site. r²SCAN relaxed every atom, from each ideal site, with no shake to break a start's symmetry. It took the PAW files Al and Ta_sv_GW, and our own optimiser moved the atoms. Any Bader charges are critic2's, on VASP's grid, and any moments are within the PAW spheres. The plane waves had a cutoff of 360 eV, with Gaussian smearing of 0.2 eV, and energies are taken to zero width. It was relaxed on 4×4×1 k-points, and its energy is on 10×10×2. Each final structure was run with and without spin, on the coarser mesh, and the lower state kept. PBEsol and RPBE repeated the main sites as single points on r²SCAN's structures, at 360 and 360 eV. The structures were scaled by 1.007 for PBEsol and 1.018 for RPBE, which brings the pure host to that functional's own volume. There is no spin–orbit coupling, and no vibration or temperature. Neighbours are listed out to 3.44 Å, or to 1.22 times the nearest one's distance if that is more. The clean fault's and the perfect crystal's values are from smaller cells, with their own meshes and cutoffs.", "known_errors": "No segregation energy has been checked directly. The changes that they imply in an intrinsic fault's energy missed their check against four measured alloys of Cu and Ag, with 5 to 10% of solute: all fell, as measured, but the median error was 75% (8 mJ/m²), and the three of Cu fell too far. Wider or longer cells, or denser k-meshes, moved the energies of ten substitutional solutes in nonmagnetic elemental metals by 0.005 eV (5%) on average, and at most by 0.02. Larger cells weren't tried in compounds. A search with three times the starts and no symmetry changed one of 13 cases drawn at random, none of them an interstitial, by over 0.01 eV. That was Ni in TiN, by 0.06, which can leave its site in several directions. A metal's expansion is an estimate, corrected by the finer mesh's stress and a guessed stiffness, and can differ by 0.05 Å from its relaxed structure's. Any checks and tests that are quoted were made in another program, our DFT code, on like cells. On six nonmagnetic solutes in metals, the two programs' segregation energies differed on average by 0.005 eV (6%) in r²SCAN, and 0.006 (9%) in PBEsol and RPBE.", "doubts": ["Some of these results are doubtful; see the notes after them."], "segregation_energy_on_the_site_nearest_the_fault's_middle_eV": {"r2SCAN": -0.059, "PBEsol": -0.054, "RPBE": -0.056}, "agreement": "The methods agree on the sign. They span 0.005, or 9% of their mean size.", "sites": [{"height_ang": 0.0, "segregation_energy_eV": {"r2SCAN": -0.059, "PBEsol": -0.054, "RPBE": -0.056}, "r2SCAN": {"without_the_guest": {"stacking": "hexagonal", "neighbours_ang": "6 Al at 2.821, 6 Al at 2.838"}, "neighbours_ang": "12 Al at 2.812", "move_off_the_site_ang": 0.0, "bader_charge_e": -0.9, "segregation_on_the_coarser_mesh_eV": -0.098}}, {"height_ang": -2.32, "segregation_energy_eV": {"r2SCAN": 0.106, "PBEsol": 0.149, "RPBE": 0.15}, "r2SCAN": {"without_the_guest": {"stacking": "cubic", "neighbours_ang": "9 Al at 2.820, 3 Al at 2.838"}, "neighbours_ang": "3 Al at 2.791, 6 Al at 2.815, 3 Al at 2.846", "move_off_the_site_ang": 0.08, "bader_charge_e": -0.9, "segregation_on_the_coarser_mesh_eV": 0.058}}, {"height_ang": -4.62, "segregation_energy_eV": {"r2SCAN": 0.073}, "r2SCAN": {"without_the_guest": {"stacking": "cubic", "neighbours_ang": "9 Al at 2.820, 3 Al at 2.824"}, "neighbours_ang": "3 Al at 2.799, 6 Al at 2.807, 3 Al at 2.812", "move_off_the_site_ang": 0.02, "bader_charge_e": -0.9, "segregation_on_the_coarser_mesh_eV": 0.013}}, {"height_ang": -6.93, "segregation_energy_eV": {"r2SCAN": 0.076}, "r2SCAN": {"without_the_guest": {"stacking": "cubic", "neighbours_ang": "12 Al at 2.822"}, "neighbours_ang": "9 Al at 2.808, 3 Al at 2.811", "move_off_the_site_ang": 0.0, "bader_charge_e": -0.9, "segregation_on_the_coarser_mesh_eV": 0.058}}, {"height_ang": -9.24, "role": "the reference", "stands_at_eV": 0.0, "r2SCAN": {"without_the_guest": {"stacking": "cubic", "neighbours_ang": "12 Al at 2.821"}, "neighbours_ang": "12 Al at 2.808", "move_off_the_site_ang": 0.0, "bader_charge_e": -0.9}}], "change_in_the_fault's_energy_for_each_percent_of_those_sites_mJ_per_m2": {"about": "It's an estimate for dilute guests spread at random, with no segregation. One part sums the energies on the 5 atomic planes of Al nearest the fault, and is uncertain by about 8.8, from the reference alone. The other is from the clean fault's energies in our DFT code under biaxial strains of ±2%, as each per cent changes the lattice by +0.031%, taken as alike along all axes.", "r2SCAN": 6.9, "its_parts": {"from_the_sites": 6.9, "from_the_lattice": 0.0}}, "relaxation_volume_at_the_reference_from_the_cell's_pressure_r2SCAN_ang3": 1.5, "clean_fault_r2SCAN": {"energy_mJ_per_m2": 64.7, "expansion_along_the_normal_ang": 0.02, "volume_for_each_site_ang3": 15.91}, "perfect_crystal_r2SCAN": {"space_group": "Fm-3m (225)", "unstrained_cell_to_which_the_indices_refer": {"a_ang": 3.989, "b_ang": 3.989, "c_ang": 3.989, "alpha": 90.0, "beta": 90.0, "gamma": 90.0}, "bulk_modulus_at_fixed_shape_and_sites_GPa": 93}, "structures_r2SCAN": {"about": "The atoms are those nearest the guest, in Å from it, with z along the fault's normal.", "cell_ang": [[8.462, -4.885, 0.0], [0.0, 9.771, 0.0], [0.0, 0.0, 36.941]], "at_a_height_of_0.0_ang": ["Ta 0.000 0.000 0.000", "Al -1.402 0.809 -2.299", "Al 1.390 2.445 0.000", "Al -1.402 0.809 2.299", "Al 0.000 -1.619 -2.299", "Al 2.812 -0.019 0.000", "Al 0.000 -1.619 2.299", "Al 1.402 0.809 -2.299", "Al 1.402 0.809 2.299", "Al -1.423 -2.426 0.000", "Al 1.423 -2.426 0.000", "Al -2.812 -0.019 0.000", "Al -1.390 2.445 0.000", "Al -2.865 -1.654 -2.342", "Al -2.865 -1.654 2.342", "Al 2.865 -1.654 -2.342", "Al 2.865 -1.654 2.342", "Al 0.000 3.309 -2.342", "Al 0.000 3.309 2.342", "Al 4.208 0.793 -2.327", "Al 4.208 0.793 2.327", "Al -2.790 3.248 -2.327", "Al -2.790 3.248 2.327", "Al -1.417 -4.040 -2.327", "Al -1.417 -4.040 2.327", "Al 1.417 -4.040 -2.327", "Al 1.417 -4.040 2.327", "Al 2.790 3.248 -2.327", "Al 2.790 3.248 2.327", "Al -4.208 0.793 -2.327"], "at_the_reference": ["Ta 0.000 0.000 0.000", "Al 1.403 0.810 -2.292", "Al -1.403 -0.810 2.292", "Al 1.403 -0.810 2.292", "Al 0.000 -1.620 -2.292", "Al 0.000 1.620 2.292", "Al -1.403 0.810 -2.292", "Al 1.404 2.432 0.000", "Al 2.809 0.000 0.000", "Al -1.404 -2.432 0.000", "Al 1.404 -2.432 0.000", "Al -2.809 0.000 0.000", "Al -1.404 2.432 0.000", "Al 2.859 1.651 2.321", "Al -2.859 -1.651 -2.321", "Al 0.000 -3.301 2.321", "Al 2.859 -1.651 -2.321", "Al -2.859 1.651 2.321", "Al 0.000 3.301 -2.321", "Al -4.208 -0.795 2.312", "Al 2.792 3.246 -2.312", "Al -2.792 -3.246 2.312", "Al 4.208 0.795 -2.312", "Al -1.415 -4.041 -2.312", "Al 2.792 -3.246 2.312", "Al 1.415 -4.041 -2.312", "Al 4.208 -0.795 2.312", "Al -4.208 0.795 -2.312", "Al -1.415 4.041 2.312", "Al -2.792 3.246 -2.312"]}, "notes_on_the_results": {"doubts": ["The two farthest sites differ by 0.076 eV, or 72% of the largest energy near the fault, so the reference is that uncertain."]}, "run_times": ["r²SCAN relaxation of the perfect crystal, in VASP (1 atoms): 258 s on 16 vCPUs (AMD EPYC).", "r²SCAN relaxation of a fault, with single points of it and of the perfect crystal, in VASP (16 atoms): 1,008 s on 32 vCPUs (AMD EPYC).", "a search of a guest's sites and forms on the learned potential PET-MAD (192 atoms): 122 s on 16 vCPUs (AMD EPYC).", "r²SCAN runs of the wide cell without a guest, in VASP, 2 runs (192 atoms): 4,974 to 6,340 s each on 32 vCPUs (AMD EPYC).", "r²SCAN relaxation and single point of a guest at one site, in VASP, 5 runs (192 atoms): 6,741 to 13,851 s each on 32 vCPUs (AMD EPYC, Intel Xeon).", "PBEsol search for the perfect crystal's volume, in VASP (1 atoms): 50 s on 16 vCPUs (AMD EPYC).", "PBEsol single points on r²SCAN's structures, in VASP, 3 runs (192 atoms): 2,375 to 3,746 s each on 32 vCPUs (AMD EPYC, Intel Xeon).", "RPBE search for the perfect crystal's volume, in VASP (1 atoms): 55 s on 16 vCPUs (AMD EPYC).", "RPBE single points on r²SCAN's structures, in VASP, 3 runs (192 atoms): 2,455 to 4,906 s each on 32 vCPUs (AMD EPYC, Intel Xeon)."]}